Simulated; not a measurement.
{"formula": "Bi2OS2", "space_group": "P4/nmm", "property": "point defect", "of": {"defect": "Cr on Bi's site", "site": ["Bi", "2c", 0.25, 0.25, 0.0898]}, "method": {"name": "r²SCAN+rVV10 supercell at one k-point, searched from several starting structures in PBEsol, relaxed in VASP, given its energies by single points in our DFT code, corrected for its size, and set against HSE06's band edges", "program": "VASP 6.6.1 for the supercells' structures, with our DFT code for their energies, our DFT code for the band edges and the permittivity, and pydefect 0.10.1 for the correction", "known_error": "Twenty-nine levels of Ti to Cu, nearly all in tetrahedral semiconductors, were 0.2 eV from measured ones on average, but both in gaps of over 3.5 eV were 0.8 too high; formation energies were 0.5 eV off for Schottky and Frenkel pairs, nearly all in halides, and a like calculation of neutral oxygen vacancies was 0.8 eV off. All those tests but the oxygen vacancies' had VASP's energies for the supercells, and not our DFT code's. The cells weren't relaxed again in our DFT code, which would usually change the energies only slightly."}, "notes": ["Charges from +4 to −1 were calculated, in a supercell of 80 atoms whose images lie 11.2 Å apart. There, at one mean-value k-point, away from Γ, VASP relaxed 29 defect structures with PBEsol, and then, with r²SCAN+rVV10, the best at each charge that the defect held. A relaxation stops, often at its first step in the second functional, once it is predicted to gain under 4 meV more in the first or 8 meV in the second, and that gain is counted. One that runs out of steps may have up to 50 meV left. The size correction (after Kumagai and Oba) uses a static permittivity of 27 to over 200 by axis. Of two sites it is on the one that is lowest at a charge of +3, by 0.83 eV in PBEsol. Its other charges were started only there, and on another site its levels may differ.", "Where Cr has a partly filled d or f shell, its levels are less sure, since r²SCAN misplaces such a shell.", "The remaining notes are on the crystal's structure and ground state.", "The ground state's two gaps alone don't show whether spin–orbit coupling has inverted the bands.", "Without spin–orbit coupling, the gap in r²SCAN+rVV10 of a compound of Pb, Bi or Po can be far wider than the real one, as it is in PbTe and Bi₂Te₃.", "With spin–orbit coupling a gap in r²SCAN+rVV10 is usually too narrow, unless the bands are inverted, so it needn't be nearer the real one than the gap without."], "caution": "Some of these results are doubtful; see the notes after them.", "structure": {"origin_choice": 2, "cell": {"a": 3.948, "c": 13.913}, "sites": [["Bi", "2c", 0.25, 0.25, 0.0898], ["Bi", "2c", 0.25, 0.25, 0.6331], ["O", "2a", 0.75, 0.25, 0], ["S", "2c", 0.25, 0.25, 0.3924], ["S", "2c", 0.25, 0.25, 0.8129]], "relaxed_in": "r²SCAN+rVV10", "starting_structure": "a calculated one from the Materials Project"}, "values": {"host_band_gap_eV": 1.28, "stable_charges": null, "transition_levels": [{"charges": "+4/+1", "above_valence_band_eV": null, "below_conduction_band_eV": null}], "formation_energy_with_fermi_level_at_valence_band_top_eV": {"+4": -0.22, "+3": 0.61, "+2": 1.21, "+1": null}, "formation_energy_with_fermi_level_in_mid_gap_eV": 2.35, "growth_for_these_energies": {"favours_the_defect": "most", "chemical_potentials_from_elements_at_0_K_eV": {"Cr": -2.58, "Bi": 0.0}, "in_equilibrium_with": ["solid Bi₂S₃ from the Materials Project", "solid Cr₂O₃ from the Materials Project"]}, "unpaired_electrons": {"+4": 3}}, "ground_state": {"method": "r²SCAN+rVV10", "program": "our DFT code", "energy_above_hull_meV_per_atom": 0, "magnetic_order": "none"}, "notes_on_the_results": {"notes": ["Aligned by the mean electrostatic potential, HSE06's valence-band top lies 0.19 eV below r²SCAN+rVV10's, and its conduction-band bottom 0.02 eV above r²SCAN+rVV10's, whose gap is 1.08 eV with the supercell's settings. These values leave out spin–orbit coupling, which narrows the ground state's gap by 0.59 eV. Unless it is said below, a deep level stays put while those edges move, so its depth changes by that edge's shift.", "The formation energies and levels are from single points in our DFT code with r²SCAN+rVV10, at the same k-point, on the structures that VASP relaxed: the perfect cell's and the defect's at charges of +4, +3, +2, +1, 0 and −1. The elements' energies are our DFT code's too, as the chemical potentials are. The structures, the spins, the orbitals that decide which states count and the relaxation that follows a capture are VASP's. So are r²SCAN's own gap and band edges above.", "The level (+4/+1) isn't given: a further electron may well be held like the one before it, but this method can't show how deeply.", "At a charge of +4, with three unpaired electrons and 93% of the atoms' spin on one Cr, it has 4 O at 1.94 to 1.97 Å and 2 S at 2.36 to 2.75 Å, where Bi had 4 O at 2.34 Å and 4 S at 3.10 Å, and lies 1.0 Å off the site, and one S atom has moved 3.2 Å off its site. At a charge of 0, with three unpaired electrons and 91% of the atoms' spin on one Cr, it has 4 O at 1.86 to 2.00 Å, where Bi had 4 O at 2.34 Å and 4 S at 3.10 Å, and lies 0.7 Å off the site. At a charge of −1, with four unpaired electrons and 91% of the atoms' spin on one Cr, it has 4 O at 2.00 Å, where Bi had 4 O at 2.34 Å and 4 S at 3.10 Å, and lies 0.9 Å off the site.", "At a charge of +3 the defect can capture a hole from the valence-band top, which frees 0.83 eV. Its luminescence isn't settled, since with the atoms held the charge of +4 didn't stay on the defect, so these numbers are only for information. The atoms then move, by 9.5 amu^½ Å in mass-weighted distance, and give 0.95 eV to phonons, which is more than that, so it gives off no light. By the forces that set off that motion, the phonons' mean energy is 4 meV, and so the Huang–Rhys factor is 259. The two states' parabolas cross 0.00 eV up, which is the classical barrier to capture without light. Any error in HSE06's gap passes into these energies. This capture is at the level (+4/+3), 0.83 eV above the valence-band top and 0.45 eV below the conduction-band bottom. That isn't among the levels above, since the state at a charge of +3 misses being stable by 0.16 eV where it comes nearest. In that state, with two unpaired electrons and 81% of the atoms' spin on one Cr, it has 4 O at 1.91 to 1.95 Å and 1 S at 2.18 Å, where Bi had 4 O at 2.34 Å and 4 S at 3.10 Å, and lies 0.9 Å off the site, and one S atom has moved 2.5 Å towards the defect's site.", "These further numbers aren't settled. By r²SCAN+rVV10's own states, at +4, +3, +2, +1, 0 and −1, (+4/0) lies 0.61 eV below the conduction-band bottom, and (+2/+1) lies 0.01 eV inside the conduction band.", "Whether a charge more negative than +1 is stable isn't known, since that turns on an energy that this method can't give.", "These numbers aren't settled, and are only for information. The charges that came out stable are +4, 0 and −1. With the Fermi level at the valence-band top, the formation energy came out at 2.49 eV or less at a charge of +1, 2.46 eV at 0 and 3.37 eV at −1. A bound isn't a run's energy, but that of the next charge with a weakly bound carrier added. Counted from the valence-band top, the runs put the level (+4/0) at 0.67 eV and the level (0/−1) at 0.92 eV.", "O₂ is taken as no richer than at 1000 K and 1 bar, and all else is at 0 K. With the Fermi level less than 0.05 eV above the valence-band top its energy is below zero, so it would form until it had pushed the Fermi level back.", "Places off the site weren't searched at a charge of +3, and so small an ion may lie lower at one. Only the nearest neighbours are listed, so longer bonds may be left out."]}, "run_times": {"this_property": ["Our DFT code, r²SCAN single point, 2 runs (10 atoms): 5 s (50 k-points) and 6 s (196 k-points) on 4 vCPUs.", "Our DFT code, r²SCAN single point with band energies, 7 runs (10 atoms): from 5 s (50 k-points, bands at 7 k-points) to 9 s (50 k-points, bands at 10 k-points) on 4 vCPUs, summing to 52 s.", "Our DFT code, HSE06 single point with band energies (10 atoms, 98 k-points, bands at 2 k-points): 31 s on 16 vCPUs (AMD EPYC).", "Our DFT code, r²SCAN DFPT Γ-point phonons, permittivity and Born charges with their ground state (10 atoms, 128 k-points, 672-point k-mesh for the field's response in a reduced basis): 4.5 min on 16 vCPUs (AMD EPYC).", "Our DFT code, r²SCAN DFPT Γ-point phonons with their ground state (10 atoms, 400 k-points): 4.0 min on 16 vCPUs (AMD EPYC).", "pydefect, finite-size charge corrections, 32 runs: 2 to 4 s each on 4 vCPUs, summing to 96 s.", "Our DFT code, r²SCAN+rVV10 single point, 6 runs (80 atoms, 1 k-point, spin-polarised): from 69 s to 2.6 min (both of those: charged cell) on 16 vCPUs (Intel Xeon), summing to 9.8 min.", "Our DFT code, r²SCAN+rVV10 single point (80 atoms, 1 k-point): 5.6 min on 4 vCPUs (Intel Xeon).", "Our DFT code, r²SCAN+rVV10 single point with band energies (10 atoms, 128 k-points, bands at 4 k-points): 25 s on 4 vCPUs (Intel Xeon).", "Its runs, timed or not, include those on the perfect crystal, and any on an element, but not those behind its hull of competing phases."]}}